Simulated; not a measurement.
{"property": "adsorption energy", "adsorbate": "HI", "adsorbate_name": "hydrogen iodide", "adsorbate_formula": "HI", "surface": "α-cristobalite SiO₂(101) with 4.9 single silanols per nm²", "series": ["Adsorption of the hydrogen halides on α-cristobalite SiO₂(101) with 4.9 single silanols per nm², changing the halogen", "Adsorption of HI on hydroxylated crystalline oxides, changing the oxide", "Adsorption of HI on hydroxylated SiO₂, changing its form and face", "Adsorption of HI on the metals, nitrides and oxides that meet in selective deposition, changing the surface"], "definition": "The energy of the slab with one adsorbate, less those of the relaxed clean slab and the free adsorbate, so that a negative one means binding. It has no zero-point, thermal or spin–orbit term.", "method": "Plane-wave PAW DFT, with a dipole correction and Gaussian smearing of 0.01 eV, extrapolated to none. r²SCAN+rVV10 relaxed the slabs at a cutoff of 570 eV with the Γ point. rev-vdW-DF2, RPBE-D3, HSE06-D3 and ωB97M-V are self-consistent single points on those structures, at 510 eV (570 for ωB97M-V). D3 is the dftd3 library's, with zero damping for RPBE and Becke–Johnson damping for HSE06. The free adsorbate is in a box, at Γ. The DFT code's cutoffs are the middle of a smooth edge, and its single points have its search for lower electronic states. The slab's runs have no spin, and that with the adsorbate was tested for a magnetic state.", "slab": "The slab was cut from the bulk crystal, with two sheets of tetrahedra. Its lowest layers are held at the bulk's places, and their cut bonds are capped with H. Its top was annealed with the learned potential PET-MAD-S 1.6, and r²SCAN+rVV10 then chose among several forms. Its cell has 64 O, 32 Si and 16 H, and one adsorbate on one side, which is 0.61 per nm².", "search": "The learned potential PET-MAD with D3 proposed poses from 80 starts and 24 further moves. DFT took a few steps in 10 trials, and went on to relax 4. The search was for the whole molecule, and didn't look for its reactions, whose products may lie much lower. Starts were put in contact, so a barrier may lie between the gas and a structure here.", "known_errors": "Against 14 measured energies of small molecules on hydroxylated silica, r²SCAN+rVV10 failed our check. It missed them by 0.51 eV on average (95% of their mean), mostly binding too strongly, and changes between like cases by 0.30 eV (326%). The other methods' errors in the energies were 83% in rev-vdW-DF2, 78% in RPBE-D3, 101% in HSE06-D3 and 93% in ωB97M-V. All but one of those cases set a powder against the best site of a small patch of glass, which has deep hollows and strained Si. They leave out additions across a Si–O bond, by a rule made after the first results. On quartz, the one crystal, r²SCAN+rVV10's error was 5%. None of those adsorbates had I. In 76 adsorptions of molecules on silicon and, less often, its oxide and nitride, mostly weak ones, the mean differences from our values corrected to CCSD(T) were 8% (0.05 eV) for r²SCAN+rVV10, 10% for rev-vdW-DF2, 12% for ωB97M-V, 15% for RPBE-D3 and 17% for HSE06-D3. In 70 random cases, two searches that were at least as thorough as this one differed by over 0.05 eV in five (by up to 1.2 eV, or about 50%), and in a sixth only one of them found a minimum with the molecule whole. So a lower structure is missed in a few per cent or more. In 25 cases, 1.3 to 2 times the area moved the energy by 0.02 eV on average (1%), and 0.19 at most. In 27 cases on nine crystalline faces, a slab half as thick again moved it by 0.01 eV on average (1%) and 0.08 at most, but on rutile TiO₂(110) the thickness moved it by up to 0.3 eV (12%).", "adsorption_energy_eV": {"r²SCAN+rVV10": -0.35, "rev-vdW-DF2": -0.32, "RPBE-D3": -0.29, "HSE06-D3": -0.42, "ωB97M-V": -0.28}, "agreement": "The 5 functionals agree on the sign. They span 0.14 eV, or 40% of r²SCAN+rVV10's value.", "in_r²SCAN+rVV10": {"geometry": {"about": "A bond here is a distance within 0.4 Å of the sum of two covalent radii, or 0.3 Å with H.", "binding": "No atom of it is within bonding distance of the surface. It donates 1 hydrogen bond and accepts 1 hydrogen bond.", "hydrogen_bonds_ang": [{"adsorbate I–H···O": 1.75}, {"surface O–H···I": 2.67}], "height_of_its_lowest_I_over_the_outermost_O_ang": 1.95, "its_most_changed_bonds_free_and_adsorbed_ang": {"I–H": [[1.612, 1.658]]}, "largest_move_in_the_slab_but_for_H_ang": {"O": 0.38}, "shortest_distance_to_its_periodic_images_ang": 11.8}, "parts_of_the_energy_eV": {"straining_the_slab": 0.15, "straining_the_adsorbate": 0.02, "joining_the_two_in_those_shapes": -0.52}, "rVV10's_term_within_the_whole_eV": -0.12, "bader_charges_e": {"net_on_the_adsorbate's_atoms": 0.01, "at_its_closest_bonds_before_and_after": {"adsorbate H": [-0.06, 0.11], "surface O (which had bonds to 1 H and 1 Si)": [-1.46, -1.44], "surface H (which had bonds to 1 O)": [0.62, 0.6], "adsorbate I": [0.06, -0.1]}}, "dipole_of_the_free_adsorbate_debye": 0.48, "shift_of_the_vacuum_level_on_adsorption_eV": 0.02, "vibrations": {"about": "Harmonic and unscaled. The slab is fixed. Modes against the surface are rough, and those under 100 cm⁻¹ aren't listed.", "free_per_cm": [2319], "adsorbed_per_cm": [1862, 533, 454], "change_of_zero_point_energy_on_adsorption_eV": 0.04}, "other_relaxed_structures": [{"binding": "No atom of it is within bonding distance of the surface. It accepts 1 hydrogen bond.", "energy_from_the_same_zero_eV": -0.28}], "structure": {"about": "In Å, from the slab's nearest atom, with z along the outward normal.", "cell_ang": [[12.857, 0.0, 0.0], [-2.052, 12.692, 0.0], [0.0, 0.0, 25.0]], "adsorbate": ["I -2.36 0.97 2.25", "H -1.24 0.49 1.13"], "nearest_atoms_of_the_slab": ["O 0.00 0.00 0.00", "H 0.90 0.20 0.29", "H -3.66 2.70 0.68", "H -0.98 3.18 0.66", "Si -0.20 -0.59 -1.52", "O -1.75 -0.96 -1.74", "O -3.11 1.21 -1.60", "O -0.18 3.64 0.40", "O -3.77 3.30 -0.07", "Si -3.22 -0.35 -1.99"]}}, "orbital_levels_from_the_vacuum_eV": {"about": "A thin slab's edges differ from a thick crystal's, and may be those of either face. An empty level within 1.2 eV of the vacuum is left out.", "r²SCAN+rVV10": {"clean_slab_over_the_whole_zone": {"highest_filled": -8.31, "lowest_empty": -1.59}, "free_adsorbate": {"highest_filled": -7.08, "lowest_empty": -1.46}, "with_the_adsorbate_on_the_mesh": {"highest_filled": -7.26, "lowest_empty": -1.6, "shares_of_those_on_the_adsorbate": [0.94, 0.06]}}, "HSE06": {"clean_slab_over_the_whole_zone": {"highest_filled": -9.17, "lowest_empty": -1.4}, "free_adsorbate": {"highest_filled": -7.58, "lowest_empty": -1.39}, "with_the_adsorbate_on_the_mesh": {"highest_filled": -7.74, "lowest_empty": -1.43, "shares_of_those_on_the_adsorbate": [0.94, 0.09]}}}, "runs_below": "They are those on the slab with its adsorbate, and any that ran out of memory. The references' had like inputs, and are left out with their warnings. The first steps were stopped after six on purpose, which the DFT code can call a failure.", "run_times": ["search for poses with the learned potential PET-MAD-S 1.6.0 and D3 (114 atoms): 615 s on 16 vCPUs (Intel Xeon).", "r²SCAN+rVV10 first steps from several poses in the DFT code, 3 runs (114 atoms): 117 to 295 s each on 8 vCPUs (AMD EPYC).", "r²SCAN+rVV10 relaxation, 4 runs (114 atoms): 30 to 234 s each on 8 vCPUs (AMD EPYC).", "r²SCAN+rVV10 forces at displaced structures, for vibrations, in the DFT code (114 atoms): 468 s on 8 vCPUs (AMD EPYC).", "r²SCAN+rVV10 single point, 3 runs (114 atoms): 105 to 194 s each on 8 vCPUs (AMD EPYC).", "rev-vdW-DF2 and RPBE single points (114 atoms): 40 s on 8 vCPUs (AMD EPYC).", "HSE06 single point (114 atoms): 16 s on one H200.", "ωB97M-V single point (114 atoms): 19 s on one H200."]}